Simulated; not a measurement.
{"formula": "RuS2", "space_group": "Pa-3", "property": "relaxed structure and ground state", "method": {"name": "r²SCAN", "program": "VASP 6.6.1", "in_general": "The crystal is relaxed with density functional theory in VASP, a plane-wave PAW code, using r²SCAN, a meta-GGA functional, with spin. DFT starts from a learned potential's guess (PET-MAD or PET-OMat) where that lies near the starting structure, and from the starting structure too where the guess goes far. A few collinear magnetic orders are tried wherever a moment survives, and the relaxation keeps the starting symmetry unless such an order lowers it. All this is at 0 K, for perfectly ordered crystals, without zero-point energy, spin–orbit coupling, a Hubbard U or long-range dispersion forces. VASP gives the energies, forces and stresses, and our own optimiser moves the atoms and the cell, with the stress corrected for the finite cutoff."}, "structure": {"cell": {"a": 5.631}, "sites": [["Ru", "4a", 0, 0, 0], ["S", "8c", 0.3879, 0.3879, 0.3879]], "relaxed_in": "r²SCAN", "starting_structure": "a measured one from the Crystallography Open Database", "before_relaxation": {"space_group": "Pa-3", "cell": {"a": 5.611}, "sites": [["Ru", "4a", 0, 0, 0], ["S", "8c", 0.3883, 0.3883, 0.3883]]}}, "values": {"volume_Å3_per_atom": 14.88, "density_g_per_cm3": 6.15, "formation_energy_eV_per_atom": -0.706, "cohesive_energy_eV_per_atom": 4.75, "band_gap_eV": 0.88, "least_direct_gap_eV": 1.15, "magnetic_order": "none"}, "measured": ["Measured at an unlisted temperature: a = 5.611 Å (Lutz et al., Acta Crystallographica C, 1990; COD 9016356). The relaxed volume is 1.1% larger. In the measured cell, the relaxed fractional coordinates put every atom within 0.01 Å of its measured place."], "notes_on_the_results": {"notes": ["Relaxed RuS₂: space group Pa-3, 12 atoms in the primitive cell, 14.88 Å³ per atom, 6.15 g/cm³", "Neighbours: Ru has 6 S at 2.36 Å [RuS₆ octahedron, angles 86 to 94°]. S has 1 S at 2.19 Å and 3 Ru at 2.36 Å. The shortest Ru–Ru distance is 3.98 Å.", "Formation energy: −0.706 eV per atom, from hcp Ru (space group P6_3/mmc) and orthorhombic S₈ (space group Fddd).", "Cohesive energy: 4.75 eV per atom, from free atoms. The elements' own are Ru 6.29, S 2.93. These all leave out spin–orbit coupling, which usually lowers a free atom's energy more than a bound one's, and so would probably lower the crystal's cohesive energy by up to about 0.08 eV per atom.", "Magnetism: no moments survive from a start with parallel spins.", "Band gap (r²SCAN): 0.88 eV, indirect, from a point near k = (0.45, 0, 0) to Γ. The least direct gap is 1.15 eV, at Γ. Here k is in the reciprocal axes of the conventional cell."]}, "run_times": {"this_calculation": ["VASP, r²SCAN single point, 3 runs (12 atoms): from 73 s (108 k-points) to 90 s (32 k-points, spin-polarised, light settings) on 4 vCPUs (Intel Xeon), summing to 4.0 min.", "The learned potential PET-OMat, finite-difference Hessian to precondition DFT's relaxation (12 atoms): 9 s on 4 vCPUs (AMD EPYC).", "VASP, r²SCAN relaxation (12 atoms, 54 k-points, 2 steps): 91 s on 4 vCPUs (Intel Xeon).", "VASP, r²SCAN single point with band energies (12 atoms, 108 k-points, bands at 79 k-points): 4.7 min on 4 vCPUs (Intel Xeon).", "Together these used 41 vCPU-minutes."]}}